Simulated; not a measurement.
{"material": "amorphous SiO₂/largely crystalline HfO₂ with an oxide layer of 75% Ga and 25% Mo", "family": "dipole layers between amorphous silica and largely crystalline hafnia", "design": {"dopant": "Mo", "codopant": "Ga", "share": 75}, "added_cations_1e14_per_cm2": {"Ga": 5.44, "Mo": 1.81}, "method": "Learned potentials made this structure. NEP89 quenched the two films, and PET-MAD relaxed them, and then, with every mass set to 25 u, melted the middle of the stack at 5000 K, held it at 3200 K for 4.5 ps, cooled it to 1400 K in 9 ps and then to 100 K, and relaxed it. r²SCAN at 500 eV (PAW, Γ point, dipole correction) then relaxed it for up to 12 steps, towards 0.12 eV/Å. Atoms tagged 0 stayed where the potentials put them, and those tagged 2 moved as one body. The undoped stacks' and crystalline oxides' values were calculated beforehand in the DFT code, with the same PAW files. A threshold shift is the vacuum step of a blank, which is the same stack with a layer of HfO₂, less this stack's.", "check_against_measurements": "This method missed its check: for six elements, differences between mean shifts were 0.32 V off, where 0.25 was allowed and predicting no change gives 0.44. That supports a large change's direction, and not its size. The other quantities are unchecked. No measured shift was compared for Ga. No measured shift was compared for Mo.", "limits": "There is no silicon channel, gate metal or fixed charge, and the layer was put at the interface by hand. The potentials have no explicit long-range electrostatics. PET-MAD's energies favour large dipoles more than r²SCAN's do, so it probably exaggerates differences between layers. The slab's free faces can set its gap. The melt's height is fixed by an assumed volume for each oxide, which the added thickness mostly repeats.", "note": "This is one small glass. Its step scatters from glass to glass by 0.6 to 1.2 V, depending on the layer, so only the mean of many is a prediction. A state's shares are as the DFT code divides it among the atoms, and another division would give other shares.", "zero_of_the_shifts": "The blank only adds HfO₂ to HfO₂, which should shift nothing, yet its vacuum step lies 0.26 ± 0.05 V from that of the stack with no layer, for an unknown cause. So the zero of these shifts is unsure by about that much, and those from the blank were mostly more negative than the measured ones.", "threshold_shift_of_all_cells_V": {"mean": 0.204, "standard_error": 0.068, "cells": 126, "mean_from_the_stack_with_no_layer": 0.467}, "r2SCAN": {"vacuum_step_hafnia_less_silica_eV": -0.606, "slab_gap_eV": 1.958, "highest_filled_state_shares": {"O": 0.95, "Si": 0.0, "Hf": 0.05, "Ga": 0.0, "Mo": 0.0}, "lowest_empty_state_shares": {"O": 0.37, "Si": 0.01, "Hf": 0.0, "Ga": 0.03, "Mo": 0.59}, "threshold_shift_V": -0.809, "largest_force_left_eV_per_angstrom": 0.195, "dopants": {"Ga": {"effective_coordination_number": 4.02, "oxygen_bond_angstrom": 1.877, "share_of_its_oxygens_on_Si": 0.38, "share_of_its_oxygens_on_Hf": 0.52}, "Mo": {"effective_coordination_number": 3.48, "oxygen_bond_angstrom": 1.768, "share_of_its_oxygens_on_Si": 0.25, "share_of_its_oxygens_on_Hf": 0.12}}, "Si_O_Si_bridges": 43, "oxygens_on_one_Si": 10, "O_O_bonds": 0}, "structure_from_the_learned_potentials": {"cell_angstrom": [10.5, 10.5, 29.0], "elements": "O O O O O Si Si O Si Si Si O Si Si O O O Si O Si Si O O Si Si Si O O O O O Si O O O O O O O O Si O O O Si O O O O O O O O Si O O O Si Si O Si Si Si O Si O Si O O O O O Hf O O O Hf O Hf O O O O O O O Hf O O O Hf Hf O O O O Hf O O O O O O Hf Hf O Hf O Hf O O Hf O O Hf Hf O O Hf O Hf O Hf O Hf O Hf O O Hf O Hf O O Hf O O O O O O O Hf Hf O Ga O O O O Ga Ga O O Ga O O O O O Mo Ga O Ga Mo O O", "tags": "10101100000011110010110100110001001100111010000101011100101101001011011021122222121211221221222121211111111222211122211221121112221212122121121111111111111111111111111", "positions_angstrom": [[9.748, 7.351, 10.223], [6.463, 9.793, 5.19], [8.42, 6.087, 12.121], [7.145, 3.904, 5.57], [5.942, 4.957, 12.082], [9.289, 0.813, 8.908], [5.062, 9.721, 6.028], [4.737, 3.018, 6.114], [2.286, 0.317, 6.107], [1.471, 7.931, 7.376], [6.609, 5.971, 8.463], [3.157, 4.156, 7.844], [2.181, 5.661, 11.652], [9.709, 6.0, 11.132], [1.34, 8.174, 8.955], [2.721, 4.382, 12.461], [5.326, 6.929, 8.088], [5.747, 4.28, 6.305], [10.306, 8.212, 14.026], [3.699, 2.698, 7.303], [0.193, 8.632, 9.965], [4.871, 2.062, 11.185], [3.79, 0.089, 5.471], [5.408, 2.096, 12.7], [8.681, 3.822, 6.138], [6.807, 9.943, 8.457], [9.884, 9.958, 9.556], [6.306, 10.136, 12.458], [4.597, 8.189, 5.918], [6.177, 4.528, 7.856], [0.676, 4.201, 8.482], [3.716, 1.805, 10.042], [8.748, 3.639, 7.758], [8.982, 10.395, 5.25], [3.318, 6.744, 12.088], [6.915, 6.064, 9.994], [1.889, 9.407, 6.819], [8.011, 6.479, 7.742], [9.745, 2.17, 9.677], [7.657, 0.789, 8.861], [2.161, 4.217, 9.104], [4.516, 2.015, 8.522], [4.713, 3.285, 13.609], [9.978, 0.842, 7.467], [9.97, 1.032, 5.851], [5.452, 10.163, 7.567], [8.366, 7.775, 5.428], [2.513, 2.892, 9.986], [2.732, 6.909, 7.124], [1.024, 9.039, 11.321], [0.962, 0.732, 5.243], [1.204, 0.139, 13.052], [2.872, 0.482, 10.647], [5.897, 10.265, 14.049], [9.45, 2.54, 5.491], [2.49, 1.681, 6.981], [6.365, 7.652, 12.01], [7.912, 9.303, 5.769], [7.071, 9.104, 11.485], [6.627, 9.21, 9.912], [9.066, 6.73, 6.482], [6.889, 6.106, 11.58], [4.341, 6.862, 6.779], [4.889, 5.607, 5.874], [2.256, 10.048, 11.877], [9.337, 5.275, 5.8], [9.746, 3.672, 9.034], [8.621, 9.294, 11.803], [0.046, 7.358, 6.812], [2.328, 5.512, 10.03], [9.394, 4.699, 10.222], [7.828, 9.237, 7.402], [9.568, 9.488, 22.27], [9.47, 5.961, 20.027], [4.107, 5.886, 20.203], [0.181, 0.738, 21.991], [6.9, 7.737, 23.361], [5.748, 2.488, 23.8], [4.309, 2.486, 22.281], [2.94, 9.479, 23.743], [9.538, 9.365, 20.128], [0.496, 5.988, 23.806], [7.782, 3.217, 15.326], [5.749, 5.991, 23.8], [2.292, 1.248, 15.319], [6.947, 0.385, 15.09], [6.901, 4.238, 23.366], [2.939, 5.982, 23.754], [3.768, 0.823, 18.046], [0.182, 4.236, 21.994], [9.566, 2.488, 22.273], [3.15, 7.736, 19.601], [2.903, 0.736, 21.796], [5.429, 4.236, 21.985], [2.94, 2.478, 23.759], [9.675, 7.827, 18.018], [9.567, 5.988, 22.269], [0.952, 1.065, 18.865], [0.497, 2.485, 23.81], [2.675, 3.973, 15.309], [6.537, 1.288, 17.936], [4.75, 2.499, 16.228], [6.23, 5.835, 16.671], [4.968, 2.385, 18.297], [0.046, 9.702, 18.407], [4.076, 9.482, 20.215], [9.793, 7.64, 15.826], [5.43, 7.734, 21.975], [4.312, 5.984, 22.28], [2.906, 7.724, 21.795], [8.188, 2.492, 23.738], [8.268, 7.813, 19.596], [3.892, 4.262, 18.099], [6.952, 6.24, 19.539], [1.649, 7.733, 23.38], [1.647, 4.233, 23.386], [8.156, 4.238, 21.782], [5.424, 8.786, 14.508], [5.334, 5.746, 18.419], [8.156, 0.742, 21.781], [6.897, 0.738, 23.364], [8.971, 4.368, 17.92], [2.804, 0.485, 19.638], [8.188, 9.488, 23.731], [2.684, 4.38, 19.673], [9.185, 0.566, 17.614], [7.42, 10.312, 17.114], [2.904, 4.226, 21.802], [0.498, 9.486, 23.808], [4.313, 9.484, 22.272], [8.514, 5.985, 15.124], [1.649, 0.734, 23.382], [7.884, 8.416, 15.899], [0.184, 7.738, 21.986], [8.011, 4.362, 19.707], [5.749, 9.488, 23.794], [8.188, 5.992, 23.733], [9.194, 2.707, 19.987], [8.159, 7.736, 21.779], [7.132, 8.972, 18.516], [4.947, 6.38, 14.14], [5.427, 0.738, 21.979], [10.112, 2.453, 18.178], [6.708, 6.902, 15.223], [0.152, 5.894, 16.58], [9.354, 4.528, 16.054], [9.497, 3.183, 13.262], [1.834, 9.168, 19.061], [0.98, 3.88, 18.743], [3.745, 2.471, 20.071], [0.765, 0.269, 15.024], [0.154, 5.7, 18.474], [6.234, 3.809, 19.095], [3.466, 9.336, 12.602], [10.054, 9.554, 12.883], [9.539, 0.572, 14.255], [4.307, 7.401, 18.091], [1.731, 6.244, 19.299], [4.76, 0.959, 13.753], [7.026, 2.127, 12.831], [3.506, 2.551, 15.032], [4.356, 5.048, 12.989], [0.603, 5.935, 11.948], [4.379, 7.876, 13.132], [8.442, 2.186, 14.102], [10.154, 2.833, 16.146], [0.461, 9.468, 16.298]]}, "structure_after_r2SCAN": {"cell_angstrom": [10.5, 10.5, 29.0], "elements": "O O O O O Si Si O Si Si Si O Si Si O O O Si O Si Si O O Si Si Si O O O O O Si O O O O O O O O Si O O O Si O O O O O O O O Si O O O Si Si O Si Si Si O Si O Si O O O O O Hf O O O Hf O Hf O O O O O O O Hf O O O Hf Hf O O O O Hf O O O O O O Hf Hf O Hf O Hf O O Hf O O Hf Hf O O Hf O Hf O Hf O Hf O Hf O O Hf O Hf O O Hf O O O O O O O Hf Hf O Ga O O O O Ga Ga O O Ga O O O O O Mo Ga O Ga Mo O O", "tags": "10101100000011110010110100110001001100111010000101011100101101001011011021122222121211221221222121211111111222211122211221121112221212122121121111111111111111111111111", "positions_angstrom": [[9.66, 7.516, 10.197], [6.463, 9.793, 5.19], [8.485, 6.162, 12.087], [7.145, 3.904, 5.57], [6.009, 5.226, 12.322], [9.29, 0.863, 8.914], [5.062, 9.721, 6.028], [4.737, 3.018, 6.114], [2.286, 0.317, 6.107], [1.471, 7.931, 7.376], [6.609, 5.971, 8.463], [3.157, 4.156, 7.844], [2.214, 5.942, 11.488], [9.711, 6.13, 11.05], [1.312, 8.169, 8.942], [2.752, 4.689, 12.33], [5.326, 6.929, 8.088], [5.747, 4.28, 6.305], [10.046, 8.775, 14.066], [3.699, 2.698, 7.303], [0.219, 8.717, 9.97], [4.873, 2.292, 11.154], [3.79, 0.089, 5.471], [5.325, 2.344, 12.697], [8.681, 3.822, 6.138], [6.807, 9.943, 8.457], [9.954, 10.059, 9.567], [6.083, 10.273, 12.438], [4.597, 8.189, 5.918], [6.177, 4.528, 7.856], [0.676, 4.201, 8.482], [3.72, 1.894, 10.062], [8.748, 3.639, 7.758], [8.982, 10.395, 5.25], [3.269, 7.112, 11.892], [6.832, 6.055, 10.025], [1.889, 9.407, 6.819], [8.011, 6.479, 7.742], [9.716, 2.229, 9.687], [7.663, 0.79, 8.849], [2.162, 4.269, 9.089], [4.516, 2.015, 8.522], [4.582, 3.525, 13.572], [9.978, 0.842, 7.467], [9.97, 1.032, 5.851], [5.452, 10.163, 7.567], [8.366, 7.775, 5.428], [2.509, 2.973, 10.008], [2.732, 6.909, 7.124], [1.115, 9.079, 11.259], [0.962, 0.732, 5.243], [0.83, 0.545, 12.775], [2.918, 0.586, 10.741], [5.636, 10.498, 14.005], [9.45, 2.54, 5.491], [2.49, 1.681, 6.981], [6.518, 7.804, 12.049], [7.912, 9.303, 5.769], [6.94, 9.287, 11.481], [6.503, 9.27, 9.904], [9.066, 6.73, 6.482], [6.949, 6.272, 11.611], [4.341, 6.862, 6.779], [4.889, 5.607, 5.874], [2.026, 10.269, 11.901], [9.337, 5.275, 5.8], [9.738, 3.718, 9.033], [8.459, 9.72, 11.679], [0.046, 7.358, 6.812], [2.368, 5.636, 9.895], [9.394, 4.822, 10.146], [7.828, 9.237, 7.402], [9.112, 9.892, 22.213], [9.033, 6.344, 19.956], [3.68, 6.28, 20.132], [-0.275, 1.142, 21.934], [6.444, 8.142, 23.304], [5.293, 2.892, 23.744], [3.853, 2.89, 22.224], [2.484, 9.884, 23.686], [9.064, 9.76, 20.083], [0.04, 6.392, 23.749], [7.373, 3.854, 15.153], [5.293, 6.395, 23.744], [2.03, 1.474, 15.141], [6.596, 0.659, 15.103], [6.445, 4.643, 23.309], [2.483, 6.387, 23.697], [3.284, 1.237, 17.98], [-0.274, 4.64, 21.937], [9.11, 2.892, 22.216], [2.732, 8.142, 19.548], [2.447, 1.14, 21.738], [4.973, 4.64, 21.928], [2.484, 2.883, 23.702], [9.275, 8.218, 17.98], [9.111, 6.392, 22.212], [0.507, 1.479, 18.824], [0.041, 2.89, 23.753], [2.36, 4.202, 15.062], [6.075, 1.642, 17.926], [4.38, 2.828, 16.16], [5.962, 6.282, 16.668], [4.517, 2.776, 18.236], [-0.385, 10.109, 18.409], [3.65, 9.891, 20.147], [9.439, 8.053, 15.818], [4.974, 8.138, 21.918], [3.856, 6.388, 22.223], [2.45, 8.128, 21.738], [7.732, 2.896, 23.681], [7.833, 8.186, 19.548], [3.454, 4.665, 18.01], [6.504, 6.62, 19.511], [1.193, 8.137, 23.323], [1.191, 4.637, 23.329], [7.701, 4.642, 21.724], [5.134, 9.036, 14.495], [4.905, 6.15, 18.335], [7.7, 1.146, 21.724], [6.441, 1.143, 23.307], [8.502, 4.713, 17.854], [2.358, 0.89, 19.599], [7.732, 9.893, 23.674], [2.263, 4.78, 19.604], [8.751, 0.956, 17.584], [6.987, 10.682, 17.111], [2.448, 4.63, 21.745], [0.042, 9.89, 23.751], [3.858, 9.888, 22.215], [8.208, 6.446, 14.994], [1.193, 1.138, 23.325], [7.549, 8.788, 15.869], [-0.271, 8.143, 21.929], [7.546, 4.758, 19.659], [5.293, 9.892, 23.737], [7.733, 6.396, 23.676], [8.748, 3.093, 19.913], [7.703, 8.14, 21.722], [6.68, 9.301, 18.459], [4.537, 6.647, 14.21], [4.971, 1.142, 21.922], [9.648, 2.835, 18.141], [6.389, 7.283, 15.153], [-0.283, 6.248, 16.556], [8.859, 4.96, 16.016], [9.317, 3.623, 13.248], [1.382, 9.574, 19.092], [0.541, 4.269, 18.665], [3.311, 2.88, 20.011], [0.505, 0.49, 14.996], [-0.262, 6.094, 18.442], [5.792, 4.206, 19.003], [2.971, 9.641, 13.029], [9.678, 10.095, 12.908], [9.312, 0.991, 14.3], [3.854, 7.786, 18.007], [1.309, 6.64, 19.255], [4.544, 1.205, 13.648], [6.924, 2.329, 12.915], [3.241, 2.794, 14.867], [4.33, 5.31, 12.975], [0.634, 6.126, 11.798], [3.844, 8.126, 13.333], [8.311, 2.697, 14.208], [9.577, 3.165, 15.988], [0.158, 9.826, 16.36]]}, "run_times": ["melt and quench of 2 cells with the learned potential PET-MAD, 64 runs (167 atoms): 2,276 to 6,122 s each on 4 vCPUs (AMD EPYC, Intel Xeon).", "r²SCAN relaxation, 128 runs (167 atoms): 87 to 890 s each on 16 vCPUs (AMD EPYC, Intel Xeon).", "HSE06 single point, 4 runs (167 atoms): 673 to 1,024 s each on 16 vCPUs (AMD EPYC, Intel Xeon)."]}